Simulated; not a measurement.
{"formula": "Zr2Pd3Cu2", "space_group": "C2/m", "property": "optical response and colour of a metal", "method": {"name": "r²SCAN", "program": "dft", "known_error": "In our tests on 21 metals, its reflectance near 633 nm missed the measured one by 4 percentage points in the median, but by 19 to 28 in copper, TiN and AuAl₂, and in an earlier test by 38 in VN."}, "notes": ["The spectrum is that of independent particles, without local fields or spin–orbit coupling. The free electrons' damping isn't calculated, but taken as 0.1 eV. The transitions between bands are smeared by 0.1 eV, and their lifetimes, which would smooth peaks and dips, are left out.", "A reflectance is a flat surface's at normal incidence, and the colour is that of its mirror reflection in daylight. They and ε are means over polarisations. The film is free-standing and has that mean ε, and the sunlight is AM1.5G. The sphere is far smaller than the wavelength, and a value for a range is a mean over photon energy. The dip is the lowest clear local minimum from 390 to 750 nm, and its place is only rough.", "r²SCAN puts the filled d bands of Cu too high, so any transitions from them begin too low, in a true metal by some tenths of an eV.", "The lowest plasmon is taken as the first energy at which ε₁ rises through zero with an ε₂ under 2, or under 5 if that zero is sharp. The strongest peak of energy loss can lie far higher. Over 8 eV ε₁ often grazes zero, so the plasmon can be many eV wide, and another zero could have counted. Its energy hasn't been tested against measurement."], "structure": {"cell": {"a": 9.053, "b": 3.879, "c": 6.303, "beta": 94.46}, "sites": [["Zr", "4i", 0.4158, 0, 0.2708], ["Pd", "2a", 0, 0, 0], ["Pd", "4i", 0.292, 0, 0.8391], ["Cu", "4i", 0.1352, 0, 0.4292]], "relaxed_in": "r²SCAN", "starting_structure": "a calculated one from the Alexandria database"}, "values": {"unscreened_plasma_energy_of_free_electrons_eV": 3.25, "least_unscreened_plasma_energy_over_polarisations_eV": 2.65, "polarisation_of_plasmon_and_onset": "in the direction in which the crystal conducts best", "lowest_plasmon_eV": 12.05, "interband_onset_eV": null, "reflectance_percent": {"450 nm": 50, "550 nm": 47, "633 nm": 52, "650 nm": 53}, "permittivity_at_633_nm": {"ε1": 4.4, "ε2": 20}, "dip_in_reflectance": {"wavelength_nm": 550, "reflectance_percent": 47}, "interband_ε2": {"0.5 eV": 39, "0.75 eV": 37, "1 eV": 30, "1.25 eV": 26, "1.5 eV": 23, "2 eV": 19, "3 eV": 19, "5 eV": 11}, "colour_CIELAB": {"L*": 75, "a*": 3, "b*": -1, "C*": 3}, "sunlight_absorbed_by_an_opaque_piece_percent": 47, "daylight_through_a_10_nm_film_percent": 25, "width_of_hyperbolic_range_eV": 0.0, "absorption_of_a_small_sphere_in_water_um2_per_um3": {"400 to 700 nm": 11, "700 to 1350 nm": 4.3}, "mean_interband_ε2_from_800_to_2500_nm": 31}, "ground_state": {"method": "r²SCAN", "program": "dft", "energy_above_hull_meV_per_atom": 54, "magnetic_order": "none"}, "notes_on_the_results": {"notes": ["The free electrons' plasma energy is 3.25 eV (3.7 along b, 3.3 along c and 2.7 perpendicular to the bc plane). The plasmon is given for light polarised in the direction in which the crystal conducts best. That polarisation's ε₁ first rises through zero at 0.42 eV, but with an ε₂ of 59 that is too damped to count as a plasmon. The lowest zero that is sharp, or has little loss, is the plasmon at 12.05 eV.", "Up to 8 eV, the mean ε₂ of the transitions between bands has a local peak of 45 at 0.6 eV. For light polarised in the direction in which the crystal conducts best, the ε₂ of the transitions between bands is already over 1 at 0.3 eV, the lowest energy that is looked at, so no onset is given. A clear window, in which it stays under 1 just above the plasmon, is looked for only where the plasmon lies under 5 eV.", "At 633 nm, by axis, ε is −2.6 + 17i along b, 5.0 + 20i nearly perpendicular to the ab plane and 11 + 23i at 10° from a. Depending on the polarisation, the reflectance runs from 50 to 54%, a contrast of 4 points.", "The absorption of a small sphere of it in water has no strong, clear peak between 0.5 and 5 eV, but rises to 49 μm² per μm³ by 5 eV. The sphere's plasmon needs ε₁ near −3.5 and a small ε₂.", "From 2.98 eV to 4.21 eV, ε₁ is negative for one polarisation and positive for another, and that is the widest of several such stretches. But to count as hyperbolic it has to be larger in size than ε₂ in both, and no such range is 0.05 eV wide. Within that stretch it comes nearest at 3.24 eV, where ε is −2.2 + 19i at 5° from a and 4.4 + 19i nearly perpendicular to the ab plane."]}, "run_times": {"this_property": ["r²SCAN single point with independent-particle optics (7 atoms, 576 k-points, 118 bands, k·p interpolation between the k-points): 2.4 min on 4 vCPUs (AMD EPYC)."]}}